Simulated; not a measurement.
{"step": "Ge–H → H in one of that atom's back bonds", "site": "a dangling bond on Ge, backed by three Ge", "place": "1.5 Å into the Ge from interface 2, Ge(001) under GeO₂", "stack": "GeO₂ on Ge(001)", "series": ["H that leaves one passivated site, to end in a back bond (at H102, a dangling bond on Ge, backed by three Ge) in a stack of GeO₂ on Ge(001), by the charge", "the step X–H → H in one of that atom's back bonds (X is the site's own atom), at the dangling bonds in a stack of GeO₂ on Ge(001)"], "model": "The clean cell has 193 atoms and is 11.4 × 11.4 Å in the plane. It repeats 18 Å of Ge and 11 Å of amorphous GeO₂, with no vacuum. In the plane the Ge has r²SCAN's lattice constant (a = 5.677 Å). The film is one small, fully bonded network of about 3.6 g/cm³, which stands in for the glass. The channel's atoms with one, two and three bonds to O number 4, 4 and 0 at interface 1, and 1, 4 and 3 at interface 2. The cell is one of 48 networks that were annealed by switching bonds under a model of springs, with six H atoms on chosen sorts of site. The learned potential PET-MAD relaxed the lowest, and r²SCAN chose among eight for a low energy, a clean gap, a small field in the channel and a usual density. The cell was aged until 47 anneals and pushes with PET-MAD proposed nothing that r²SCAN put 0.01 eV lower. r²SCAN then relaxed its atoms and its period. A real interface has many local structures, and this is only one.", "method": "Plane-wave PAW DFT in our DFT code, with waves that fade out about a cutoff of 510 eV and end at 561, the one k-point (¼, ¼, ¼) and 0.01 eV of Gaussian smearing. A model of springs sketched routes for this step, with its possible partners and the sides from which they meet. A learned potential followed those, and proposed 3 routes. The meta-GGA r²SCAN took a single point at each one's top, and relaxed the ends of each, with all atoms free in a fixed lattice. It ran a climbing-image nudged elastic band of five inner images on 3 of them, and the one with about the lowest top is given, with a preference for the named bonds and for low ends. The screened hybrid HSE06 then relaxed that route's ends and band again. The values in the double range-separated hybrid HISS are single points on HSE06's structures. The values in the GGA RPBE are single points on r²SCAN's structures. The periodic images of each stage's fitted dipole are removed by this study's own model of layered dielectrics. Every functional's start, top and end were solved with a search for lower electronic states. This is one step at one site of one model, and another mechanism can be lower. The energies have no vibrations, tunnelling or temperature.", "known_errors": "Against 10 measured activation energies of H₂'s reaction with dangling bonds and of the H's loss, with zero-point terms, HSE06 was 0.35 eV off on average (16% of their size). That missed our marks, but beat predicting no change between like cases. The others' mean misses were: HISS 0.36 eV (17%), r²SCAN 0.39 eV (18%). At the Si and Ge of a channel, its barriers counted from H₂ in the gas were on average 0.33 eV too low (21%), and its energies to free an H atom 0.48 eV too high (18%). Some of the measured barriers count from H₂ dissolved in the oxide, which could move that first error by 0.1 eV (6%) either way. Those are all in Si, SiGe, SiC or SiO₂, and no other material's, passivant's or step's energy was checked. In 162 cases drawn at random, a wider search from another seed found a top over 0.1 eV lower in r²SCAN for 11, by up to 1.05 eV (65% of its barrier). In 124 cases, VASP's r²SCAN barrier on the same structures differed by 0.01 eV on average (0.9%).", "notes": ["In HSE06 H194 ends on Ge3 alone, and not midway in a bond.", "The two paths differ in whether Ge4–H194 changes, so some of the functionals' spread may come from that."], "conventions": "The reaction energy is the end's less the start's. Each is this route's own local minimum, with the reactants or the products side by side, and their lowest form can lie well under it. Atoms keep their numbers in the clean stack, but for added ones and the site's own H, which follow those, and z runs across the layers. Each near atom is given in one periodic image, so a bond may cross the cell's edge. An IAO charge is an atom's charge in our DFT code's intrinsic atomic orbitals.", "bonds_in_HSE06": {"broken": ["Ge3–Ge4", "Ge4–H194"], "formed": ["Ge3–H194"]}, "barrier_eV": {"HSE06": 1.1, "HISS": 1.26, "r²SCAN": 1.02, "RPBE": 0.88}, "reverse_barrier_eV": {"HSE06": 0.42, "HISS": 0.51, "r²SCAN": 0.38, "RPBE": 0.32}, "reaction_energy_eV": {"HSE06": 0.69, "HISS": 0.75, "r²SCAN": 0.64, "RPBE": 0.55}, "agreement_of_the_functionals": {"spread_of_the_barrier": "0.38 eV, or 35% of HSE06's barrier", "all_give_the_reaction_energy_one_sign": true}, "paths": {"HSE06": {"distance_along_it_angstrom": [0.0, 0.47, 1.0, 1.5, 1.96, 2.37, 2.77], "uncorrected_energy_eV": [0.0, 0.1, 0.73, 1.1, 0.91, 0.72, 0.69], "lengths_angstrom": {"Ge3–Ge4": [2.53, 2.55, 2.83, 3.14, 3.31, 3.46, 3.54], "Ge3–H194": [3.21, 2.92, 2.48, 2.1, 1.76, 1.64, 1.62], "Ge4–H194": [1.51, 1.52, 1.51, 1.58, 1.76, 1.89, 1.94]}}, "r²SCAN": {"distance_along_it_angstrom": [0.0, 0.46, 0.93, 1.49, 1.92, 2.35, 2.74], "uncorrected_energy_eV": [0.0, 0.09, 0.6, 1.02, 0.86, 0.68, 0.64], "lengths_angstrom": {"Ge3–Ge4": [2.53, 2.55, 2.79, 3.15, 3.3, 3.44, 3.5], "Ge3–H194": [3.21, 2.95, 2.55, 2.15, 1.82, 1.66, 1.64]}}}, "hydrogen's_vibrations_in_r²SCAN": {"moving_atoms_with_all_others_held": ["H194"], "harmonic_modes_per_cm": {"start": [521, 624, 2201], "top": ["514i", 579, 1796], "end": [560, 643, 1504]}, "zero_point_energy_to_add_eV": {"barrier": {"H": -0.06, "D": -0.043}, "reverse_barrier": {"H": -0.021, "D": -0.015}, "reaction_energy": {"H": -0.04, "D": -0.028}}}, "rates": {"about": "Estimates as (kT/h) exp(−barrier/kT), with any zero-point term above, and with no entropy or tunnelling. They are for atoms that already lie as at that end, so the supply of a reactant isn't in them. A barrier under 0.15 eV has none, nor has a path with no top between its ends, or an end that is held or that lies over a dip. The isotope ratio is from the harmonic partition functions of the modes above. An error of 0.1 eV is a factor of 18 at 125 °C, and of 6 at 400 °C.", "forward at 125 °C": {"log10_per_second": {"HSE06": -0.2, "HISS": -2.3, "r²SCAN": 0.8, "RPBE": 2.5}, "spread_in_decades": 4.8, "rate_over_that_with_D_for_every_moving_H": 1.9}, "forward at 400 °C": {"log10_per_second": {"HSE06": 5.4, "HISS": 4.2, "r²SCAN": 6.0, "RPBE": 7.0}, "spread_in_decades": 2.8, "rate_over_that_with_D_for_every_moving_H": 1.6}, "reverse at 125 °C": {"log10_per_second": {"HSE06": 7.9, "HISS": 6.7, "r²SCAN": 8.4, "RPBE": 9.1}, "spread_in_decades": 2.4, "rate_over_that_with_D_for_every_moving_H": 1.4}, "reverse at 400 °C": {"log10_per_second": {"HSE06": 10.2, "HISS": 9.5, "r²SCAN": 10.5, "RPBE": 10.9}, "spread_in_decades": 1.4, "rate_over_that_with_D_for_every_moving_H": 1.4}}, "electrons_in_HSE06": {"gap of Ge, eV": 0.67, "start": {"iao_charges": {"H194": -0.02, "Ge4": 0.12, "Ge3": -0.04}}, "top": {"iao_charges": {"H194": 0.01, "Ge4": 0.17, "Ge3": -0.05}, "localised orbitals over the valence edge of Ge": [{"eV": -0.61, "spin": "both", "filling": 1.0, "largest_shares": {"Ge4": 0.14, "Ge3": 0.12, "H194": 0.07, "Ge15": 0.04}}]}, "end": {"iao_charges": {"H194": -0.08, "Ge4": 0.2, "Ge3": 0.06}, "localised orbitals over the valence edge of Ge": [{"eV": -0.62, "spin": "both", "filling": 1.0, "largest_shares": {"Ge4": 0.17, "Ge15": 0.07, "Ge10": 0.05, "Ge23": 0.03}}]}}, "ends_in_HSE06": {"start": [{"atom": "H194", "bonds_angstrom": {"Ge4": 1.513}}, {"atom": "Ge4", "bonds_angstrom": {"H194": 1.513, "Ge15": 2.459, "Ge10": 2.485, "Ge3": 2.532}, "bond_angles_degrees": [102.1, 104.2, 108.2, 111.1, 111.7, 119.7]}, {"atom": "Ge3", "bonds_angstrom": {"Ge11": 2.485, "Ge12": 2.49, "Ge4": 2.532, "Ge128": 2.588}, "bond_angles_degrees": [100.5, 102.8, 102.9, 111.3, 113.9, 123.0]}], "end": [{"atom": "H194", "bonds_angstrom": {"Ge3": 1.622}}, {"atom": "Ge4", "bonds_angstrom": {"Ge15": 2.495, "Ge10": 2.508}, "bond_angles_degrees": [98.5]}, {"atom": "Ge3", "bonds_angstrom": {"H194": 1.622, "Ge11": 2.479, "Ge12": 2.484, "Ge128": 2.542}, "bond_angles_degrees": [98.3, 101.1, 101.1, 104.5, 116.1, 130.1]}]}, "near_atoms_in_HSE06_angstrom": {"start": {"H194": [0.85, 0.54, -0.33], "Ge4": [0.37, 0.41, 1.1], "Ge3": [-1.46, -1.33, 0.89], "O171": [0.23, 2.4, -1.51], "Ge128": [-2.23, -1.75, -1.54], "O163": [-0.89, -1.68, -2.7], "O162": [2.93, 1.07, -1.49], "Ge15": [2.25, -0.41, 2.46], "O173": [2.44, -1.77, -1.68], "Ge10": [-0.44, 2.42, 2.32], "Ge123": [1.97, 2.55, -1.42], "Ge120": [-1.3, 3.14, -1.89], "O154": [2.32, 3.15, 0.17], "Ge12": [-0.55, -3.12, 2.36], "Ge11": [-3.29, -0.37, 2.26], "Ge113": [3.13, -0.37, -2.44], "O178": [-3.48, -0.62, -2.03], "Ge20": [0.91, -1.85, 3.88], "Ge19": [-1.97, 1.12, 3.76], "Ge7": [3.97, -1.64, 1.26], "O168": [-3.13, -3.26, -1.77], "Ge2": [0.79, -4.73, 1.13], "H101": [-3.68, -3.33, 0.63]}, "top, those over 0.1 Å from the start": {"H194": [0.0, 0.0, 0.0], "Ge4": [0.82, 0.88, 1.03], "Ge10": [-0.43, 2.49, 2.41]}, "end, those over 0.1 Å from the start": {"H194": [-0.53, -0.41, 0.63], "Ge4": [0.87, 0.92, 0.83], "Ge3": [-1.68, -1.55, 0.83], "Ge128": [-2.34, -1.83, -1.61], "O163": [-0.97, -1.76, -2.72], "Ge15": [2.32, -0.26, 2.48], "Ge10": [-0.32, 2.47, 2.41], "O154": [2.31, 3.04, 0.18], "Ge20": [0.93, -1.76, 3.82], "O168": [-3.27, -3.3, -1.83]}}, "other_routes_in_r²SCAN": ["Its top lies 0.02 eV under the given one's.", "Its top lies 0.04 eV over the given one's."], "run_times": ["r²SCAN relaxation in our DFT code (193 atoms): 119 s on 16 vCPUs (AMD EPYC).", "r²SCAN single point with a search for lower states in our DFT code, 4 runs (193 atoms): 159 to 888 s each on 16 vCPUs (AMD EPYC, Intel Xeon).", "sketches of the reaction's routes from a model of springs: 3 s on 2 vCPUs (Intel Xeon).", "searches for saddles and their ends with a learned potential, and not DFT (193 atoms): 11 s on one shared H100.", "r²SCAN single point in our DFT code, 3 runs (193 atoms): 87 to 221 s each on 16 vCPUs (AMD EPYC, Intel Xeon).", "r²SCAN relaxation of a reaction's end in our DFT code, 6 runs (193 atoms): 152 to 215 s each on 16 vCPUs (AMD EPYC 9755, Intel Xeon, Intel Xeon 6975P-C).", "r²SCAN elastic band in our DFT code, 3 runs (193 atoms): 693 to 847 s each on 32 vCPUs (AMD EPYC 9755, Intel Xeon).", "HSE06 relaxation in our DFT code (193 atoms): 317 s on 32 vCPUs (AMD EPYC).", "HSE06 single point with a search for lower states in our DFT code (193 atoms): 48 s on one H200.", "HSE06 relaxation of a reaction's end in our DFT code, 2 runs (193 atoms): 339 to 380 s each on 32 vCPUs (AMD EPYC 9755, Intel Xeon).", "HSE06 elastic band in our DFT code (193 atoms): 2,880 s on 32 vCPUs (Intel Xeon).", "HSE06 single point with a search for lower states in our DFT code, 3 runs (193 atoms): 43 to 44 s each on one H100.", "HISS single point with a search for lower states in our DFT code, 3 runs (193 atoms): 58 to 61 s each on one H100.", "HISS single point with a search for lower states in our DFT code (193 atoms): 60 s on one H200.", "RPBE single point with a search for lower states in our DFT code, 4 runs (193 atoms): 115 to 177 s each on 16 vCPUs (AMD EPYC, Intel Xeon).", "r²SCAN displacements of hydrogen in our DFT code, 3 runs (193 atoms): 201 to 595 s each on 16 vCPUs (AMD EPYC, Intel Xeon)."]}